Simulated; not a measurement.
{"formula": "CsCoScF6", "space_group": "C2/m", "property": "effective masses", "method": {"name": "r²SCAN+U without spin–orbit coupling or phonons, as the bare bands' conductivity masses, averaged over each edge's carriers at 300 K", "program": "The DFT code and BoltzTraP2 26.3.1"}, "notes": ["A carrier's mass is the harmonic mean over directions.", "The distance to the next band is the least at one k-point, among the states within 0.1 eV of the edge.", "The moments are held in their order, which a real crystal may have lost at 300 K. Another order, even of nearly the same energy, can halve or double a heavy mass.", "Values are capped at 50 mₑ. A heavier mass is only rough, and the interpolation's noise can make it far too light.", "These masses can depend strongly on the U, and with the same U two codes differed by a quarter in one of our tests. Real carriers in such a crystal may hop as small polarons, which are left out.", "Coordinates of k are in the reciprocal axes of the conventional cell.", "The remaining notes are on the crystal's structure and ground state.", "In our tests on five chlorides and bromides, the gap in r²SCAN with a U was up to 1.5 eV too narrow. We have tested no fluoride, whose gap may be several eV too narrow.", "r²SCAN+U can choose the wrong magnetic order, or give one to a crystal that really has none.", "With a U, an order of the d orbitals can distort a crystal far more than it really does."], "caution": "Some of these results are doubtful; see the notes after them.", "structure": {"cell": {"a": 13.161, "b": 7.429, "c": 7.626, "beta": 125.36}, "sites": [["Cs", "4i", 0.3988, 0, 0.6525], ["Co", "4e", 0.25, 0.25, 0], ["Sc", "2a", 0, 0, 0], ["Sc", "2c", 0, 0, 0.5], ["F", "4i", 0.0683, 0, 0.3183], ["F", "4i", 0.3165, 0, 0.0603], ["F", "8j", 0.121, 0.1952, 0.0634], ["F", "8j", 0.1207, 0.1956, 0.6789]], "relaxed_in": "r²SCAN+U (U = 2.3 eV on Co)", "starting_structure": "a calculated one from the Alexandria database"}, "values": {"electron_mass_mₑ": "over 50", "electron_masses_by_direction_mₑ": {"normal to the bc plane": "over 50", "along b": "over 50", "along c": "over 50"}, "electron_density_of_states_mass_mₑ": 22, "effective_density_of_conduction_states_at_300_K_per_cm3": 2.6e+21, "conduction_bottom_at": "zone-boundary point k = (0.5, 0.5, 0)", "distance_to_the_next_conduction_band_of_its_spin_eV": 0.44, "hole_mass_mₑ": 10, "hole_masses_by_direction_mₑ": {"along b": 3.5, "along a": "over 50", "normal to the ab plane": "over 50"}, "hole_density_of_states_mass_mₑ": 16, "effective_density_of_valence_states_at_300_K_per_cm3": 1.6e+21, "valence_top_at": "zone-boundary point k = (0, 0, 0.5)", "distance_to_the_next_valence_band_of_its_spin_eV": 0.09}, "ground_state": {"method": "r²SCAN+U", "program": "dft", "energy_above_hull_meV_per_atom": 0, "magnetic_order": "antiferromagnetic"}, "notes_on_the_results": {"notes": ["The conduction band comes within 0.02 eV of its bottom at Γ too.", "Electrons, whose edge lies at the zone-boundary point k = (0.5, 0.5, 0): 57 mₑ normal to the bc plane, 99 along b and 110 along c, with a harmonic mean of 82. Their band comes within 0.02 eV of that edge at Γ, where the gap counts as direct. Their density-of-states mass, with all bands and valleys, is 22.3 mₑ. At the edge's own wavevector, the next band of its spin lies 0.44 eV higher. Among the states within 0.1 eV of the edge, that vertical distance is no smaller.", "The valence band comes within 0.02 eV of its top at Γ too.", "Holes, whose edge lies at the zone-boundary point k = (0, 0, 0.5): 3.53 mₑ along b, 220 along a and over 6100 normal to the ab plane, with a harmonic mean of 10.4. Their band comes within 0.02 eV of that edge at Γ, where the gap counts as direct. Their density-of-states mass, with all bands and valleys, is 15.7 mₑ. At the edge's own wavevector, the next band of its spin lies 0.20 eV lower. Among the states within 0.1 eV of the edge, that vertical distance falls to about 0.09 eV.", "The remaining notes are on the crystal's structure and ground state.", "The crystal's relaxation began in space group Imma with 18 atoms in the primitive cell, and didn't keep that symmetry."], "on_the_method": {"known_error": "We have no test on magnets or on bands as narrow as its electrons' and holes', whose masses depend strongly on the functional and the U, and whose real carriers often hop as small polarons."}}, "run_times": {"this_property": ["r²SCAN+U single point with band energies, 4 runs (18 atoms, 5×5×5 k-mesh, spin-polarised): from 54 s (bands at 98 k-points) to 1.7 min (bands at 320 k-points) on 16 vCPUs (Intel Xeon), summing to 4.7 min.", "BoltzTraP2, band interpolation and Boltzmann transport (18 atoms, 8 bands, 368 irreducible k-points): 4 s on 4 vCPUs (AMD EPYC).", "Together these used 76 vCPU-minutes."]}}